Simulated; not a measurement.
{"formula": "LaAuZn3", "space_group": "Cmcm", "property": "optical response and colour of a metal", "method": {"name": "r²SCAN", "program": "dft", "known_error": "In our tests on 21 metals, its reflectance near 633 nm missed the measured one by 4 percentage points in the median, but by 19 to 28 in copper, TiN and AuAl₂, and in an earlier test by 38 in VN."}, "notes": ["The spectrum is that of independent particles, without local fields or spin–orbit coupling. The free electrons' damping isn't calculated, but taken as 0.1 eV. The transitions between bands are smeared by 0.1 eV, and their lifetimes, which would smooth peaks and dips, are left out.", "A reflectance is a flat surface's at normal incidence, and the colour is that of its mirror reflection in daylight. They and ε are means over polarisations. The film is free-standing and has that mean ε, and the sunlight is AM1.5G. The sphere is far smaller than the wavelength, and a value for a range is a mean over photon energy.", "r²SCAN puts the filled d bands of Au too high, so any transitions from them begin too low, in a true metal by some tenths of an eV. r²SCAN misplaces the f levels of La, so the transitions from or to them are unreliable.", "The lowest plasmon is taken as the first energy at which ε₁ rises through zero with an ε₂ under 2, or under 5 if that zero is sharp. The strongest peak of energy loss can lie far higher. Over 8 eV ε₁ often grazes zero, so the plasmon can be many eV wide, and another zero could have counted. Its energy hasn't been tested against measurement."], "structure": {"cell": {"a": 6.354, "b": 10.518, "c": 5.97}, "sites": [["La", "4c", 0, 0.2682, 0.25], ["Au", "4c", 0, 0.6113, 0.25], ["Zn", "4c", 0, 0.8543, 0.25], ["Zn", "8e", 0.2125, 0, 0]], "relaxed_in": "r²SCAN", "starting_structure": "a calculated one from the Alexandria database"}, "values": {"unscreened_plasma_energy_of_free_electrons_eV": 4.0, "least_unscreened_plasma_energy_over_polarisations_eV": 3.53, "polarisation_of_plasmon_and_onset": "along c", "lowest_plasmon_eV": 11.98, "interband_onset_eV": null, "reflectance_percent": {"450 nm": 58, "550 nm": 60, "633 nm": 62, "650 nm": 63}, "permittivity_at_633_nm": {"ε1": -7.8, "ε2": 16}, "interband_ε2": {"0.5 eV": 82, "0.75 eV": 61, "1 eV": 44, "1.25 eV": 31, "1.5 eV": 23, "2 eV": 15, "3 eV": 6.7, "5 eV": 7.5}, "plasmonic_quality_−ε1/ε2_at_633_nm": 0.5, "colour_CIELAB": {"L*": 82, "a*": -2, "b*": 2, "C*": 3}, "sunlight_absorbed_by_an_opaque_piece_percent": 34, "daylight_through_a_10_nm_film_percent": 27, "width_of_hyperbolic_range_eV": 0.0, "absorption_of_a_small_sphere_in_water_um2_per_um3": {"400 to 700 nm": 24, "700 to 1350 nm": 4.6}, "mean_interband_ε2_from_800_to_2500_nm": 45}, "ground_state": {"method": "r²SCAN", "program": "dft", "energy_above_hull_meV_per_atom": 11, "magnetic_order": "none"}, "notes_on_the_results": {"notes": ["The free electrons' plasma energy is 4.00 eV (3.9 along a, 3.5 along b and 4.5 along c). The plasmon is given for light polarised along c, where the crystal conducts best. That polarisation's ε₁ first rises through zero at 4.04 eV, but with an ε₂ of 8.2 that is too damped to count as a plasmon. The lowest zero that is sharp, or has little loss, is the plasmon at 11.98 eV.", "Up to 8 eV, the mean ε₂ of the transitions between bands has a local peak of 9.1 at 4.5 eV. For light polarised along c, the ε₂ of the transitions between bands is already over 1 at 0.3 eV, the lowest energy that is looked at, so no onset is given. A clear window, in which it stays under 1 just above the plasmon, is looked for only where the plasmon lies under 5 eV.", "At 633 nm, depending on the polarisation, it reflects 65% along a, 61% along b and 60% along c, a contrast of 5 points.", "Between 0.5 and 5 eV, a small sphere of it in water absorbs with its most prominent peak at 3.00 eV, where its cross-section for each volume is 46 μm² per μm³ and ε is −2.0 + 5.9i for the polarisation that absorbs most. By 5 eV that cross-section has risen further, to 71. The sphere's plasmon needs ε₁ near −3.5 and a small ε₂.", "From 3.49 eV to 4.41 eV, ε₁ is negative for one polarisation and positive for another, and that is the widest of several such stretches. But to count as hyperbolic it has to be larger in size than ε₂ in both, and no such range is 0.05 eV wide. Within that stretch it comes nearest at 3.87 eV, where ε is 0.91 + 7.5i along a, −0.81 + 7.7i along b and −0.91 + 7.7i along c."]}, "run_times": {"this_property": ["r²SCAN single point with independent-particle optics (10 atoms, 300 k-points, 82 empty bands, k·p interpolation between the k-points): 48 min on 4 vCPUs (AMD EPYC)."]}}